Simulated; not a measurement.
{"formula": "HfCoAl4", "space_group": "Pmma", "property": "plasma frequency and Fermi velocity", "method": {"name": "r²SCAN", "program": "The DFT code and BoltzTraP2 26.3.1", "known_error": "In our tests on 28 metals, its plasma frequencies missed the measured ones by 13% in the median and were mostly too high, most of all in the magnets Fe and FeSn, at 1.7 and 2.6 times the measured."}, "notes": ["BoltzTraP2 interpolated the bands from 1287 irreducible k-points. The sums over the Fermi surface are at 300 K, without spin–orbit coupling. The plasma frequency is Drude's, unscreened. All electrons are taken to have one mean free path λ, which isn't calculated. Correlations that make electrons heavier are left out.", "These are the figures of the magnetic order that is given, and can change much with that order.", "The remaining notes are on the crystal's structure and ground state.", "r²SCAN puts the magnetic metals Cr, Fe and Co too low in energy beside many of their compounds, so one that has been made can seem unstable, most of all where that element is among its competing phases."], "caution": "The crystal's structure or ground state is in some doubt; see the notes after the results.", "values": {"plasma_frequency_eV": 3.13, "rms_fermi_velocity_1e5_m_per_s": 3.22, "resistivity_times_mean_free_path_1e-16_ohm_m2": 17.6, "lowest_plasma_frequency_eV": 2.87, "highest_plasma_frequency_eV": 3.47, "resistivity_times_mean_free_path_along_best_axis_1e-16_ohm_m2": 14.6, "resistivity_times_mean_free_path_along_worst_axis_1e-16_ohm_m2": 21.9, "spin_polarisation_of_current_percent": 9}, "structure": {"cell": {"a": 7.461, "b": 3.848, "c": 6.478}, "sites": [["Hf", "2e", 0.25, 0, 0.3857], ["Co", "2e", 0.25, 0, 0.7973], ["Al", "2a", 0, 0, 0], ["Al", "2f", 0.25, 0.5, 0.0485], ["Al", "4j", 0.0656, 0.5, 0.6849]], "relaxed_in": "r²SCAN", "starting_structure": "a calculated one from the Alexandria database"}, "ground_state": {"method": "r²SCAN", "program": "dft", "energy_above_hull_meV_per_atom": 124, "magnetic_order": "ferromagnetic"}, "notes_on_the_results": {"notes": ["The plasma frequency is 3.47 eV along a, 3.01 along b and 2.87 along c, with a root mean square of 3.13.", "The resistivity times λ is 14.6 × 10⁻¹⁶ Ω m² along a, 17.7 along b and 21.9 along c, with a harmonic mean of 17.6.", "The mean plasma frequency is 2.31 eV for the majority spin and 2.11 eV for the minority spin, which add in squares. In these sums the two spins have 0.30 and 0.26 states per eV and atom, with root-mean-square velocities of 3.26 and 3.17 × 10⁵ m/s. With one relaxation time, the current's spin polarisation is 9%, in favour of the majority spin.", "The remaining notes are on the crystal's structure and ground state.", "DFT often gives a metal weak moments that the real one lacks, so this one's may not be real."]}, "run_times": {"this_property": ["r²SCAN single point with band energies, 8 runs (12 atoms, 480 k-points, spin-polarised): from 15 s (bands at 200 k-points) to 45 s (bands at 320 k-points) on 16 vCPUs, summing to 3.6 min.", "BoltzTraP2, band interpolation and Boltzmann transport, 4 runs (12 atoms): from 3 s (13 bands, 84 irreducible k-points) to 12 s (14 bands, 1,287 irreducible k-points) on 4 vCPUs (Intel Xeon), summing to 26 s.", "Together these used 60 vCPU-minutes."]}}